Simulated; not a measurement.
{"series": "Hyperfine couplings: pairs of H in oxygen vacancies in amorphous InGaZnO₄ of low density (5.24 g/cm³)", "what_changes": "the site", "about": "These values are gathered from the members' own records, and the series may have further members that aren't given here. A pair of members is compared in the methods that have both. The methods disagree on it if two put it in opposite orders, each by more than any stated margin, and it's otherwise too close to tell if one is within that margin. Signs are counted likewise. A percentage is null where the mean size is within the margin. Agreement between methods doesn't show that they're right.", "quantities": [{"quantity": "the standard deviation of the whole ESR pattern at charge +1 (with a neutral H atom or a hole on O), in mT", "methods_and_checks": ["Plane-wave PAW DFT in VASP 6.6.1, with the potentials In_d, Ga_d_GW, Zn, O and H, at 450 eV, in a periodic amorphous cell of about 72 metal atoms, made self-consistent at the one k-point (¼, ¼, ¼). Each run begins with a rough one in PBEsol, which in a charged cell gives a BRMIX warning, as it starts from neutral atoms. Every run is a single point at a structure that r²SCAN relaxed in our DFT code, in a cell that a learned potential had quenched. A defect's structure is a minimum from a search about one site. It needn't be the lowest there, nor its charge the stable one. The cell has one defect for about 100 O, and a uniform background cancels any charge. Its O are matched to the perfect film's by the least movement, which also names any vacant site, and a distance from the defect is from the nearest of that site and its H. r²SCAN and LAK are meta-GGAs, and HSE06 is a screened hybrid. A hyperfine coupling, as ESR or ENDOR sees it, is between the cell's one unpaired electron and a nucleus, with the atoms at rest, scalar relativity and no spin–orbit coupling. It has an isotropic (Fermi contact) part and a dipolar one, and its principal values include both. The core's polarisation is included for O, and left out for the metals. The nuclear g-factors are 5.586 for ¹H, −0.758 for ¹⁷O, 1.231 for ¹¹⁵In, 1.344 for ⁶⁹Ga and 0.350 for ⁶⁷Zn, from PySCF's table. An atom's spin is that within its own sphere, so the atoms' spins add up to less than one, and H's small sphere holds only about 37% of a neutral H atom's. The spread is the share of the atoms over which the spin lies, by the participation ratio of their spins' sizes. The pattern's standard deviation is that in field of all the ESR lines together, resolved splittings included, from the couplings of all the cell's In, Ga and H, taken as those isotopes, over all directions, at a g of 2 and in a much greater field. It isn't one line's width, and where one nucleus gives most of it, ESR may see separate lines. In, Ga and Zn count as bonded to O within 2.65, 2.35 and 2.5 Å, and to H within 2.45, 2.2 and 2.25, and H to O within 1.3. Such a form is almost never the stable one, and many sites have none. Of about 2,100, 99% lay over the mean of the two neighbouring charges in HSE06, and a neutral H atom by 1.7 to 3.2 eV. In eight small radicals in r²SCAN, each element's largest principal values were on average within 3% of those of PySCF with all electrons. In another, whose spin lies in a p orbital of O, r²SCAN's isotropic part there was 50% too large, and HSE06's 4%. At a Zn with spin in its d shell, the core's term that is left out can exceed the isotropic coupling. In six defects' cells in r²SCAN, four k-points moved the largest isotropic coupling by at most 3%, though in three the gap closed, so a larger cell, which wasn't tried, might not hold the electron so. LAK's and HSE06's values are at r²SCAN's structure, and would differ at their own. No second code has repeated a film. Against the largest principal values at ten nuclei, of interstitial Zn in ZnSe, H in CaF₂, muonium in MgO and the radicals ZnH, GaO and InO, HSE06's median miss was 5%, with eight within 30%, which passes our bars of 15% and three quarters. r²SCAN's was 5%, and LAK's 6%. But the only Ga and In among them, in GaO and InO, were 46 and 68% too small in HSE06, 30 and 44% in r²SCAN, and 10 and 12% in LAK. We found no measured coupling of a vacancy, or in a film."], "members": [{"member": "cell 2, site 117", "r²SCAN": 13.9, "LAK": 13.9, "HSE06": 16.1}, {"member": "cell 7, site 142", "note": "Its form relaxes to another structure in HSE06.", "r²SCAN": 16.1, "LAK": 16.1, "HSE06": 17.9}], "agreement": {"margin": 1.0, "all methods": {"on_each_member's_sign": {"agree": 2, "disagree": 0}, "on_each_pair's_order": {"agree": 1, "disagree": 0}}, "LAK against r²SCAN": {"on_each_member's_sign": {"agree": 2, "disagree": 0}, "on_each_pair's_order": {"agree": 1, "disagree": 0}, "mean_difference": 0.0, "mean_absolute_difference_as_percent_of_the_mean_size": 0.0, "mean_absolute_difference_in_changes_between_members_as_percent_of_their_mean_size": 0.0}, "HSE06 against r²SCAN": {"on_each_member's_sign": {"agree": 2, "disagree": 0}, "on_each_pair's_order": {"agree": 1, "disagree": 0}, "mean_difference": 2.0, "mean_absolute_difference_as_percent_of_the_mean_size": 13.3, "mean_absolute_difference_in_changes_between_members_as_percent_of_their_mean_size": 18.2}}}, {"quantity": "¹H's isotropic coupling at an H that isn't a hydroxyl's at charge +1 (with a neutral H atom or a hole on O), in MHz", "methods_and_checks": ["Plane-wave PAW DFT in VASP 6.6.1, with the potentials In_d, Ga_d_GW, Zn, O and H, at 450 eV, in a periodic amorphous cell of about 72 metal atoms, made self-consistent at the one k-point (¼, ¼, ¼). Each run begins with a rough one in PBEsol, which in a charged cell gives a BRMIX warning, as it starts from neutral atoms. Every run is a single point at a structure that r²SCAN relaxed in our DFT code, in a cell that a learned potential had quenched. A defect's structure is a minimum from a search about one site. It needn't be the lowest there, nor its charge the stable one. The cell has one defect for about 100 O, and a uniform background cancels any charge. Its O are matched to the perfect film's by the least movement, which also names any vacant site, and a distance from the defect is from the nearest of that site and its H. r²SCAN and LAK are meta-GGAs, and HSE06 is a screened hybrid. A hyperfine coupling, as ESR or ENDOR sees it, is between the cell's one unpaired electron and a nucleus, with the atoms at rest, scalar relativity and no spin–orbit coupling. It has an isotropic (Fermi contact) part and a dipolar one, and its principal values include both. The core's polarisation is included for O, and left out for the metals. The nuclear g-factors are 5.586 for ¹H, −0.758 for ¹⁷O, 1.231 for ¹¹⁵In, 1.344 for ⁶⁹Ga and 0.350 for ⁶⁷Zn, from PySCF's table. An atom's spin is that within its own sphere, so the atoms' spins add up to less than one, and H's small sphere holds only about 37% of a neutral H atom's. The spread is the share of the atoms over which the spin lies, by the participation ratio of their spins' sizes. The pattern's standard deviation is that in field of all the ESR lines together, resolved splittings included, from the couplings of all the cell's In, Ga and H, taken as those isotopes, over all directions, at a g of 2 and in a much greater field. It isn't one line's width, and where one nucleus gives most of it, ESR may see separate lines. In, Ga and Zn count as bonded to O within 2.65, 2.35 and 2.5 Å, and to H within 2.45, 2.2 and 2.25, and H to O within 1.3. Such a form is almost never the stable one, and many sites have none. Of about 2,100, 99% lay over the mean of the two neighbouring charges in HSE06, and a neutral H atom by 1.7 to 3.2 eV. In eight small radicals in r²SCAN, each element's largest principal values were on average within 3% of those of PySCF with all electrons. In another, whose spin lies in a p orbital of O, r²SCAN's isotropic part there was 50% too large, and HSE06's 4%. At a Zn with spin in its d shell, the core's term that is left out can exceed the isotropic coupling. In six defects' cells in r²SCAN, four k-points moved the largest isotropic coupling by at most 3%, though in three the gap closed, so a larger cell, which wasn't tried, might not hold the electron so. LAK's and HSE06's values are at r²SCAN's structure, and would differ at their own. No second code has repeated a film. Against the largest principal values at ten nuclei, of interstitial Zn in ZnSe, H in CaF₂, muonium in MgO and the radicals ZnH, GaO and InO, HSE06's median miss was 5%, with eight within 30%, which passes our bars of 15% and three quarters. r²SCAN's was 5%, and LAK's 6%. But the only Ga and In among them, in GaO and InO, were 46 and 68% too small in HSE06, 30 and 44% in r²SCAN, and 10 and 12% in LAK. We found no measured coupling of a vacancy, or in a film."], "members": [{"member": "cell 2, site 117, H 167 (In2)", "r²SCAN": 2.0, "LAK": 1.0, "HSE06": 4.0}, {"member": "cell 2, site 117, H 168 (Zn2)", "r²SCAN": 625.0, "LAK": 607.0, "HSE06": 761.0}, {"member": "cell 7, site 142, H 167 (GaZn)", "note": "Its form relaxes to another structure in HSE06.", "r²SCAN": 6.0, "LAK": 6.0, "HSE06": 5.0}, {"member": "cell 7, site 142, H 168 (Zn)", "note": "Its form relaxes to another structure in HSE06.", "r²SCAN": 811.0, "LAK": 788.0, "HSE06": 938.0}], "agreement": {"margin": 10.0, "all methods": {"on_each_member's_sign": {"agree": 2, "disagree": 0, "too_close_to_tell": 2}, "on_each_pair's_order": {"agree": 5, "disagree": 0, "too_close_to_tell": 1}}, "LAK against r²SCAN": {"on_each_member's_sign": {"agree": 2, "disagree": 0, "too_close_to_tell": 2}, "on_each_pair's_order": {"agree": 5, "disagree": 0, "too_close_to_tell": 1}, "mean_difference": -10.5, "mean_absolute_difference_as_percent_of_the_mean_size": 2.9, "mean_absolute_difference_in_changes_between_members_as_percent_of_their_mean_size": 2.8}, "HSE06 against r²SCAN": {"on_each_member's_sign": {"agree": 2, "disagree": 0, "too_close_to_tell": 2}, "on_each_pair's_order": {"agree": 5, "disagree": 0, "too_close_to_tell": 1}, "mean_difference": 66.0, "mean_absolute_difference_as_percent_of_the_mean_size": 18.4, "mean_absolute_difference_in_changes_between_members_as_percent_of_their_mean_size": 17.6}}}, {"quantity": "⁶⁷Zn's isotropic coupling at the metal with the most spin at charge +1 (with a neutral H atom or a hole on O), in MHz", "methods_and_checks": ["Plane-wave PAW DFT in VASP 6.6.1, with the potentials In_d, Ga_d_GW, Zn, O and H, at 450 eV, in a periodic amorphous cell of about 72 metal atoms, made self-consistent at the one k-point (¼, ¼, ¼). Each run begins with a rough one in PBEsol, which in a charged cell gives a BRMIX warning, as it starts from neutral atoms. Every run is a single point at a structure that r²SCAN relaxed in our DFT code, in a cell that a learned potential had quenched. A defect's structure is a minimum from a search about one site. It needn't be the lowest there, nor its charge the stable one. The cell has one defect for about 100 O, and a uniform background cancels any charge. Its O are matched to the perfect film's by the least movement, which also names any vacant site, and a distance from the defect is from the nearest of that site and its H. r²SCAN and LAK are meta-GGAs, and HSE06 is a screened hybrid. A hyperfine coupling, as ESR or ENDOR sees it, is between the cell's one unpaired electron and a nucleus, with the atoms at rest, scalar relativity and no spin–orbit coupling. It has an isotropic (Fermi contact) part and a dipolar one, and its principal values include both. The core's polarisation is included for O, and left out for the metals. The nuclear g-factors are 5.586 for ¹H, −0.758 for ¹⁷O, 1.231 for ¹¹⁵In, 1.344 for ⁶⁹Ga and 0.350 for ⁶⁷Zn, from PySCF's table. An atom's spin is that within its own sphere, so the atoms' spins add up to less than one, and H's small sphere holds only about 37% of a neutral H atom's. The spread is the share of the atoms over which the spin lies, by the participation ratio of their spins' sizes. The pattern's standard deviation is that in field of all the ESR lines together, resolved splittings included, from the couplings of all the cell's In, Ga and H, taken as those isotopes, over all directions, at a g of 2 and in a much greater field. It isn't one line's width, and where one nucleus gives most of it, ESR may see separate lines. In, Ga and Zn count as bonded to O within 2.65, 2.35 and 2.5 Å, and to H within 2.45, 2.2 and 2.25, and H to O within 1.3. Such a form is almost never the stable one, and many sites have none. Of about 2,100, 99% lay over the mean of the two neighbouring charges in HSE06, and a neutral H atom by 1.7 to 3.2 eV. In eight small radicals in r²SCAN, each element's largest principal values were on average within 3% of those of PySCF with all electrons. In another, whose spin lies in a p orbital of O, r²SCAN's isotropic part there was 50% too large, and HSE06's 4%. At a Zn with spin in its d shell, the core's term that is left out can exceed the isotropic coupling. In six defects' cells in r²SCAN, four k-points moved the largest isotropic coupling by at most 3%, though in three the gap closed, so a larger cell, which wasn't tried, might not hold the electron so. LAK's and HSE06's values are at r²SCAN's structure, and would differ at their own. No second code has repeated a film. Against the largest principal values at ten nuclei, of interstitial Zn in ZnSe, H in CaF₂, muonium in MgO and the radicals ZnH, GaO and InO, HSE06's median miss was 5%, with eight within 30%, which passes our bars of 15% and three quarters. r²SCAN's was 5%, and LAK's 6%. But the only Ga and In among them, in GaO and InO, were 46 and 68% too small in HSE06, 30 and 44% in r²SCAN, and 10 and 12% in LAK. We found no measured coupling of a vacancy, or in a film."], "members": [{"member": "cell 2, site 117, Zn 54 (3 O and 1 H)", "r²SCAN": -42.0, "LAK": -43.0, "HSE06": -49.0}, {"member": "cell 7, site 142, Zn 58 (3 O and 1 H)", "note": "Its form relaxes to another structure in HSE06.", "r²SCAN": -51.0, "LAK": -55.0, "HSE06": -51.0}], "agreement": {"margin": 10.0, "all methods": {"on_each_member's_sign": {"agree": 2, "disagree": 0}, "on_each_pair's_order": {"agree": 0, "disagree": 0, "too_close_to_tell": 1}}, "LAK against r²SCAN": {"on_each_member's_sign": {"agree": 2, "disagree": 0}, "on_each_pair's_order": {"agree": 0, "disagree": 0, "too_close_to_tell": 1}, "mean_difference": -2.5, "mean_absolute_difference_as_percent_of_the_mean_size": 5.4, "mean_absolute_difference_in_changes_between_members_as_percent_of_their_mean_size": null}, "HSE06 against r²SCAN": {"on_each_member's_sign": {"agree": 2, "disagree": 0}, "on_each_pair's_order": {"agree": 0, "disagree": 0, "too_close_to_tell": 1}, "mean_difference": -3.5, "mean_absolute_difference_as_percent_of_the_mean_size": 7.5, "mean_absolute_difference_in_changes_between_members_as_percent_of_their_mean_size": null}}}]}